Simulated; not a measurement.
{"formula": "HoMnO3", "space_group": "P6_3cm", "property": "the elastic constants, and the bulk, shear and Young's moduli", "method": {"name": "small strains, starting from the crystal as relaxed in revTPSS", "program": "VASP 6.6.1", "run_in": "revTPSS", "as_run": ["VASP strained the relaxed crystal, in revTPSS."], "in_general": "The cell is strained slightly along each independent direction, its atoms are relaxed, and the elastic constants are read from the stresses, in the ground state's own method and magnetic order. The moduli are Hill's means for a dense polycrystal at 0 K. They say how a perfect crystal gives at first, and nothing of when it yields or breaks. Our DFT code, VASP or ABINIT gives the forces and stresses, and our own scripts fit the constants to them. Outside our DFT code they also relax the atoms, and they correct VASP's stress for its cutoff.", "caveats": ["Our PAW files hold the 4f electrons of Ho in the core, as those of a trivalent ion, so its 4f moments and levels are left out unless a method treats that shell by name."]}, "notes": ["VASP strained the relaxed crystal, in revTPSS."], "caution": "Some of these results are doubtful; see the notes after them.", "values": {"bulk_modulus_in_GPa": null, "shear_modulus_in_GPa": null, "Young's_modulus_in_GPa": null}, "structure": {"cell": {"a": 6.079, "c": 11.457}, "sites": [["Ho", "2a", 0, 0, 0], ["Ho", "4b", "1/3", "2/3", 0.0481], ["Mn", "6c", 0.3338, 0, 0.2777], ["O", "2a", 0, 0, 0.3006], ["O", "4b", "1/3", "2/3", 0.2579], ["O", "6c", 0.3041, 0, 0.1144], ["O", "6c", 0.3617, 0, 0.4407]], "relaxed_in": "revTPSS", "starting_structure": "a measured one from the Crystallography Open Database"}, "notes_on_the_results": {"notes": ["Stiffness: no reliable result. A strained cell lies 0.5 meV per atom higher than it would if its stress were linear in the strain, so the stresses give no reliable elastic constants. That can happen where a strain lets an open shell's orbitals or spins settle into another state, or where the crystal is near an instability.", "A linear fit to the stresses all the same gives, in GPa, C₁₁ = 221, C₁₂ = 114, C₁₃ = 128, C₃₃ = 330, C₄₄ = 92.8 (atoms relaxed under strains of about 1%, x along a and y in the plane of a and b, averaged over magnetic domains). Hill's mean of those gives a bulk modulus of 165 GPa and a shear modulus of 72.0 GPa. These numbers may be far off, and don't count as results."], "on_the_method": {"caveats": ["Its ground state is ferrimagnetic by opposed spins, unequal in size or number, on sites that are all alike in the starting structure."]}}, "run_times": {"this_calculation": ["The learned potential PET-OMat, finite-difference Hessian to precondition DFT's relaxation, 7 runs (30 atoms): 11 to 14 s each on 4 vCPUs (Intel Xeon), summing to 91 s.", "VASP, revTPSS relaxation in a fixed cell for the elastic constants, 7 runs (30 atoms, 144 k-points, spin-polarised): from 34 min (2 steps) to 5.2 h (12 steps) on 32 vCPUs, summing to 19 h.", "Together these used 612 vCPU-hours."]}}